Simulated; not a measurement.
{"formula": "MgFeF4", "space_group": "Cmmm", "property": "surface energy and band edges", "of": {"face": "(1 1 0)", "terminations": ["F, with Mg at 0.90 Å beneath it as cut", "F, with Fe at 0.97 Å beneath it as cut"]}, "method": {"name": "r²SCAN+U (U = 2.5 eV on Fe) on a slab", "program": "dft", "known_error": "Magnets with a gap are untested, and on ten faces of other crystals ionisation energies were on average 0.8 eV too low in r²SCAN and 0.4 eV off in HSE06, and up to 1.7 and 1.1 too low. No slab in those tests had a U."}, "notes": ["The slab was started in the crystal's magnetic order, and no other was tried at the face.", "The band edges are the crystal's own, and leave out the face's states in the gap, which either side may hold.", "The moments are sizes, for each element's outermost atoms, however deep those lie. Each is within a sphere whose radius is about 0.4 of its atom's shortest bond, so a change in that bond at the face changes the value by that alone.", "The cut breaks 6.8 Fe–F (2.03 Å) and 6.8 Mg–F (1.96 Å) bonds per nm², for the two new faces together.", "The slab's two sides differ, so its energy and stress are their means, and any pair of numbers is in the order of the terminations.", "In the slab's middle, the orbitals that have a U started from the crystal's own filling. Near its faces they went on from a thinner slab's, which had started from that too. The free atoms were slightly shaken. The outer ions' other fillings weren't searched, and one may lie lower.", "The slab is bare and stoichiometric. A learned potential (PET-OMat) chose its cut and starting positions, from which r²SCAN+U relaxed it, with its middle held. A reconstruction may have been missed.", "The remaining notes are on the crystal's structure and ground state.", "In our tests on five chlorides and bromides, the gap in r²SCAN with a U was up to 1.5 eV too narrow. We have tested no fluoride, whose gap may be several eV too narrow.", "r²SCAN+U can choose the wrong magnetic order, or give one to a crystal that really has none."], "caution": "Some of these results are doubtful; see the notes after them.", "structure": {"cell": {"a": 6.608, "b": 6.663, "c": 3.155}, "sites": [["Mg", "2a", 0, 0, 0], ["Fe", "2c", 0.5, 0, 0.5], ["F", "4h", 0.1928, 0, 0.5], ["F", "4i", 0, 0.2935, 0]], "relaxed_in": "r²SCAN+U (U = 2.5 eV on Fe)", "starting_structure": "a calculated one from the Open Quantum Materials Database", "slab": {"atoms": 36, "thickness_A": 28.2, "surface_cell": {"a": 3.15, "b": 4.69, "gamma": 90.0}}}, "values": {"mean_surface_energy_J_per_m2": 0.88, "ionisation_energy_eV": [6.17, 6.7], "electron_affinity_eV": [2.91, 3.44], "filled_surface_states_above_valence_top_eV": 0.29, "mean_tensile_surface_stress_averaged_over_directions_N_per_m": 0.6, "outer_atoms_move_out_from_slab_middle_A": [{"F": 0.08}, {"F": 0.04}], "moment_within_spheres_of_topmost_atoms_μB": [{"Fe": 3.46}, {"Fe": 3.41}], "their_moment_within_spheres_in_the_crystal_μB": [{"Fe": 3.48}, {"Fe": 3.48}]}, "ground_state": {"method": "r²SCAN+U", "program": "dft", "energy_above_hull_meV_per_atom": 13, "magnetic_order": "antiferromagnetic", "kind_of_order_is_decided_in_this_method": false}, "notes_on_the_results": {"notes": ["Those differ slightly, which adds to the error of any difference between the runs, and can by itself fail a check.", "A calculation of the band edges in HSE06 failed.", "The remaining notes are on the crystal's structure and ground state.", "The magnetic order is undecided, since the lowest states are too close to rank with confidence.", "The gap depends on the order: in r²SCAN+U and on the same k-points, another state, with a net moment of 4.0 μB per formula unit, has a gap that is 0.19 eV narrower."]}, "run_times": {"this_property": ["The learned potential PET-OMat, first guess at the structure, which DFT may not use (12 atoms): 7 s on 4 vCPUs (Intel Xeon).", "The learned potential PET-OMat, screening and relaxations of candidate slabs, 3 runs (at most 96 atoms): from 60 s (1 face) to 3.7 min (13 faces) on 16 vCPUs (Intel Xeon), summing to 6.5 min.", "r²SCAN+U relaxation in a fixed cell, 6 runs (spin-polarised): from 27 s (12 atoms, 112 k-points, 5 steps) to 7.5 min (48 atoms, 12 k-points, cell with vacuum, 11 steps) on 16 vCPUs, summing to 20 min.", "r²SCAN+U single point, 3 runs (12 atoms, spin-polarised): from 7 s (105 k-points) to 8 s (112 k-points) on 4 vCPUs (AMD EPYC), summing to 22 s.", "r²SCAN+U single point, 6 runs (spin-polarised, cell with vacuum): from 19 s (48 atoms, 4 k-points) to 83 s (72 atoms, 14 k-points) on 16 vCPUs (AMD EPYC), summing to 5.0 min.", "r²SCAN+U single point with band energies, 2 runs (72 atoms, 14 k-points, bands at 29 k-points, spin-polarised, cell with vacuum): 3.6 to 4.2 min each on 16 vCPUs.", "r²SCAN+U single point with band energies, 2 runs (12 atoms, bands at 1 k-point, spin-polarised): 4 s (32 k-points) and 6 s (70 k-points) on 4 vCPUs (AMD EPYC).", "HSE06 single point with band energies (12 atoms, 32 k-points, bands at 2 k-points, spin-polarised): 18 s on 16 vCPUs (AMD EPYC).", "HSE06 single point, with its SCF unconverged, 6 runs (spin-polarised, cell with vacuum): from 61 s (24 atoms, 12 k-points) to 12 min (48 atoms, 4 k-points) on 16 vCPUs (AMD EPYC), summing to 37 min.", "r²SCAN+U single point, 3 runs (35 k-points, spin-polarised, cell with vacuum): from 68 s (24 atoms) to 3.3 min (36 atoms) on 16 vCPUs (AMD EPYC), summing to 7.7 min.", "r²SCAN+U single point (24 atoms, 12 k-points, spin-polarised, cell with vacuum): 73 s on 4 vCPUs (Intel Xeon).", "r²SCAN+U relaxation in a fixed cell, 2 runs (24 k-points, spin-polarised, cell with vacuum): 6.5 min (24 atoms, 8 steps) and 7.1 min (36 atoms, 5 steps) on 16 vCPUs (AMD EPYC).", "r²SCAN+U relaxation in a fixed cell (48 atoms, 12 k-points, spin-polarised, cell with vacuum, 11 steps): 40 min on 32 vCPUs (AMD EPYC).", "r²SCAN+U single point with band energies (36 atoms, 35 k-points, bands at 53 k-points, spin-polarised, cell with vacuum): 4.5 min on 16 vCPUs (AMD EPYC).", "r²SCAN+U relaxation in a fixed cell, with its SCF unconverged (48 atoms, 12 k-points, spin-polarised, cell with vacuum, 3 steps): 15 min on 16 vCPUs (AMD EPYC).", "Together these used 53 vCPU-hours.", "These runs were for 3 cuts of its faces together."]}}